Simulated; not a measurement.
{"material": "amorphous Zn₅₈Sn₄₂ oxide", "family": "amorphous oxide semiconductors", "design": {"base": "Sn", "second": "Zn", "second_percent": 58, "third": null, "third_percent": 0, "fourth": null, "fourth_percent": 0}, "nominal_atomic_percent": {"O": 58.68, "Sn": 17.36, "Zn": 23.97}, "method": "One cell of this glass, which learned potentials quenched from the melt and DFT then relaxed. One cell's values scatter about the glass's. Springs kept the hot anions from pairing. So fast a quench leaves more disorder than a real glass has, and the composition may really crystallise or unmix. VASP then calculated the cells in r²SCAN+rVV10 at one k-point, without spin. A cell counts as relaxed if no force is over 0.15 eV/Å. A learned potential proposes how the ions follow a strain or a field, and directions in which it slides are pinned. That can leave one cell's modulus a fifth too high. The moduli are Voigt's averages, an upper bound. Neighbours are counted within 1.32 times the cation's usual distance to its three nearest anions, and their means are over the cations. The mean bond length averages each kind of bond's median. The formation energy is from the elements' crystals and molecules, whose runs had their own cutoff and k-meshes, with no correction. The electrons' responses are plain r²SCAN's. The spectrum is of independent electrons on a finer mesh, with the empty bands raised by HSE06's shift. Tauc's line is fitted where α is 30,000 to 200,000 per cm, and no gap is given where it ends well below the cells' lowest transitions. The index is at 633 nm, from ε∞ in a finite field, with that spectrum's dispersion.", "check_against_measurements": {"summary": "Against measurements on dense films and bulk glasses of oxides and oxynitrides, this method's mean error, and its root-mean-square error in a change, were: density 1% low and 5% (45 cases); Young's modulus 18% low and 21% (29 cases); index 1% high and 3% (34 cases); dielectric constant κ 3% low and 37% (76 cases); Tauc gap 13% low and 23% (31 cases, and 1 with no value). Over amorphous materials of all sorts, they were 1% high and 2% for 50 bond lengths, and 1% high and 13% for 53 coordination numbers. No formation energy or thermal conductivity was compared.", "properties": {"density": {"bar": "met", "least_change_taken_as_resolved": "12%"}, "Young's modulus": {"bar": "missed, with an error in a change of 21% (23% among films), against a bar of 11% and 64% for predicting no change", "least_change_taken_as_resolved": "26%"}, "refractive index": {"bar": "missed, with an error in a change of 4.1% among films, against a bar of 3.5% and 19% for predicting no change", "least_change_taken_as_resolved": "7%"}, "dielectric constant κ": {"bar": "missed, with an error in a change of 37% (45% among films), against a bar of 15% and 90% for predicting no change", "least_change_taken_as_resolved": "57%"}, "mean bond length": {"bar": "missed, with an error in a change of 2.7% among films, against a bar of 2% and 22% for predicting no change", "least_change_taken_as_resolved": "4%"}, "mean coordination number": {"bar": "missed, with an error in a change of 13% (15% among films), against a bar of 10% and 69% for predicting no change", "least_change_taken_as_resolved": "17%"}}}, "atoms_in_the_cell": {"O": 58, "Sn": 17, "Zn": 24}, "density_g_per_cm3": 6.135, "youngs_modulus_gpa": 119.038, "mean_coordination": 5.0, "mean_bond_length_angstrom": 2.046, "formation_energy_ev_per_atom": -1.671, "bulk_modulus_gpa": 115.669, "shear_modulus_gpa": 44.802, "failures": [], "structure_from_the_learned_potential": {"cubic_cell_side_angstrom": 10.72, "positions_angstrom": {"O": [[10.457, 2.723, 10.091], [5.315, 4.341, 1.17], [5.138, 7.121, 1.992], [4.538, 3.955, 6.232], [6.095, 10.664, 5.969], [10.191, 10.088, 8.18], [7.148, 4.686, 3.927], [0.709, 9.136, 4.711], [7.517, 0.261, 8.709], [8.952, 1.213, 2.921], [6.935, 6.03, 9.603], [5.725, 2.46, 3.889], [2.72, 6.244, 6.388], [8.123, 2.513, 5.242], [2.037, 7.557, 9.027], [4.612, 4.096, 8.933], [9.232, 0.374, 0.154], [2.398, 8.113, 1.418], [5.006, 8.992, 9.023], [1.833, 1.717, 8.395], [4.1, 6.438, 10.198], [8.408, 3.548, 1.481], [6.358, 10.264, 3.222], [0.557, 1.332, 4.926], [1.768, 5.815, 3.963], [7.41, 5.11, 6.855], [2.107, 4.691, 9.259], [8.848, 10.247, 5.449], [0.781, 0.309, 2.312], [7.707, 3.317, 9.734], [3.384, 2.53, 0.715], [7.68, 6.653, 1.782], [0.667, 3.031, 2.017], [10.191, 7.171, 6.377], [3.743, 1.153, 6.174], [10.395, 6.734, 3.067], [6.456, 1.158, 0.818], [3.309, 0.217, 3.486], [4.373, 5.747, 4.247], [10.118, 4.133, 4.106], [3.591, 9.011, 6.36], [2.499, 5.217, 1.564], [10.001, 8.164, 10.504], [10.417, 5.702, 0.732], [4.603, 0.93, 8.893], [5.067, 6.671, 7.429], [7.251, 9.305, 0.225], [4.458, 9.808, 0.763], [6.475, 2.632, 7.291], [9.819, 2.468, 7.496], [8.173, 8.155, 8.09], [3.677, 8.284, 3.867], [6.37, 7.68, 4.899], [2.198, 10.249, 10.3], [9.065, 9.269, 2.607], [10.136, 5.212, 8.718], [1.458, 3.621, 6.437], [2.984, 3.15, 3.833]], "Sn": [[3.313, 6.097, 8.286], [3.276, 6.701, 2.679], [6.449, 3.76, 5.537], [9.413, 7.467, 1.56], [6.593, 4.389, 8.518], [4.941, 0.76, 4.507], [3.57, 4.393, 0.034], [0.604, 3.482, 8.419], [7.856, 10.688, 1.72], [5.856, 10.593, 10.072], [8.497, 3.229, 3.379], [3.337, 8.464, 10.335], [10.238, 10.544, 3.916], [2.886, 4.562, 5.229], [8.804, 9.481, 9.51], [0.533, 4.931, 2.493], [4.489, 7.369, 5.594]], "Zn": [[8.853, 1.792, 9.163], [0.399, 6.631, 9.711], [1.886, 1.613, 6.344], [5.117, 9.01, 2.434], [3.048, 1.309, 10.051], [4.42, 3.208, 2.555], [7.675, 1.031, 6.666], [0.426, 7.135, 4.794], [6.714, 3.063, 0.702], [10.196, 2.927, 5.67], [4.489, 2.45, 7.578], [2.352, 10.068, 1.781], [2.535, 9.61, 4.839], [9.739, 8.957, 6.661], [0.999, 10.712, 8.919], [6.164, 6.215, 0.609], [6.387, 7.594, 8.515], [1.665, 1.888, 3.264], [7.226, 9.359, 4.889], [10.526, 1.629, 1.026], [4.591, 10.282, 7.353], [6.633, 6.466, 3.402], [9.312, 4.335, 10.564], [8.976, 6.186, 7.396]]}}, "structure_relaxed_by_dft": {"cubic_cell_side_angstrom": 10.691, "positions_angstrom": {"O": [[10.449, 2.713, 10.07], [5.301, 4.337, 1.168], [5.126, 7.102, 1.98], [4.521, 3.949, 6.222], [6.076, 10.631, 5.967], [10.153, 10.077, 8.143], [7.126, 4.675, 3.907], [0.679, 9.123, 4.758], [7.478, 0.249, 8.687], [8.927, 1.221, 2.905], [6.93, 6.005, 9.568], [5.714, 2.45, 3.878], [2.695, 6.236, 6.364], [8.115, 2.514, 5.221], [2.023, 7.543, 8.99], [4.601, 4.074, 8.917], [9.206, 0.366, 0.149], [2.381, 8.076, 1.41], [4.984, 8.957, 9.007], [1.835, 1.716, 8.372], [4.088, 6.422, 10.167], [8.382, 3.557, 1.465], [6.347, 10.243, 3.224], [0.543, 1.337, 4.909], [1.773, 5.79, 3.953], [7.384, 5.101, 6.822], [2.104, 4.672, 9.228], [8.822, 10.236, 5.441], [0.781, 0.288, 2.306], [7.691, 3.298, 9.699], [3.376, 2.521, 0.74], [7.675, 6.639, 1.78], [0.653, 3.012, 2.033], [10.179, 7.134, 6.375], [3.725, 1.151, 6.154], [10.428, 6.759, 3.038], [6.426, 1.154, 0.827], [3.29, 0.228, 3.478], [4.373, 5.727, 4.237], [10.089, 4.165, 4.09], [3.578, 8.994, 6.348], [2.491, 5.198, 1.551], [9.978, 8.152, 10.461], [10.392, 5.69, 0.719], [4.581, 0.931, 8.888], [5.048, 6.642, 7.403], [7.225, 9.269, 0.234], [4.434, 9.785, 0.777], [6.452, 2.613, 7.264], [9.781, 2.443, 7.478], [8.148, 8.122, 8.058], [3.652, 8.27, 3.855], [6.347, 7.661, 4.884], [2.184, 10.217, 10.277], [9.044, 9.249, 2.602], [10.107, 5.189, 8.686], [1.44, 3.615, 6.414], [2.98, 3.142, 3.823]], "Sn": [[3.294, 6.08, 8.26], [3.271, 6.678, 2.668], [6.432, 3.747, 5.516], [9.403, 7.458, 1.548], [6.575, 4.366, 8.486], [4.935, 0.751, 4.5], [3.565, 4.379, 0.032], [0.598, 3.469, 8.391], [7.833, 10.661, 1.719], [5.829, 10.558, 10.053], [8.484, 3.234, 3.359], [3.319, 8.435, 10.309], [10.203, 10.524, 3.905], [2.876, 4.546, 5.218], [8.77, 9.452, 9.47], [0.541, 4.919, 2.474], [4.471, 7.355, 5.579]], "Zn": [[8.835, 1.771, 9.151], [0.394, 6.615, 9.676], [1.869, 1.598, 6.322], [5.111, 8.988, 2.442], [3.022, 1.311, 10.038], [4.409, 3.187, 2.538], [7.689, 1.019, 6.644], [0.442, 7.088, 4.799], [6.691, 3.056, 0.691], [10.162, 2.941, 5.654], [4.461, 2.437, 7.567], [2.371, 10.038, 1.784], [2.507, 9.592, 4.83], [9.779, 8.942, 6.612], [0.99, 10.684, 8.899], [6.165, 6.202, 0.603], [6.364, 7.57, 8.485], [1.682, 1.866, 3.255], [7.213, 9.328, 4.896], [10.523, 1.601, 1.017], [4.571, 10.266, 7.346], [6.606, 6.447, 3.386], [9.281, 4.328, 10.521], [8.925, 6.194, 7.389]]}}, "run_times": ["melt and quench on the learned potential PET-MAD-S 1.6 (with VASP's single points, to correct its pressure), 6 runs (99 to 102 atoms): 2,045 to 4,440 s each on 16 vCPUs (AMD EPYC, Intel Xeon).", "r²SCAN+rVV10 relaxation in VASP, 6 runs (99 to 102 atoms): 900 to 1,760 s each on 16 vCPUs (AMD EPYC).", "r²SCAN response to a field in VASP, 4 runs (99 to 102 atoms): 1,688 to 4,333 s each on 16 vCPUs (AMD EPYC, Intel Xeon).", "r²SCAN+rVV10 force constants in VASP, 4 runs (99 to 102 atoms): 1,929 to 3,248 s each on 16 vCPUs (AMD EPYC, Intel Xeon).", "r²SCAN+rVV10 elastic constants in VASP, 6 runs (99 to 102 atoms): 2,165 to 4,406 s each on 16 vCPUs (AMD EPYC, Intel Xeon).", "HSE06 levels in VASP, 4 runs (99 to 102 atoms): 207 to 465 s each on 16 vCPUs (AMD EPYC, Intel Xeon).", "r²SCAN optical spectrum in VASP, 4 runs (99 to 102 atoms): 1,574 to 3,528 s each on 16 vCPUs (AMD EPYC)."]}